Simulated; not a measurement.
{"formula": "Co5Zn2GaB2", "space_group": "P4/mbm", "property": "plasma frequency and Fermi velocity", "method": {"name": "r²SCAN", "program": "The DFT code and BoltzTraP2 26.3.1", "known_error": "In our tests on 28 metals, its plasma frequencies missed the measured ones by 13% in the median and were mostly too high, most of all in the magnets Fe and FeSn, at 1.7 and 2.6 times the measured."}, "notes": ["BoltzTraP2 interpolated the bands from 693 irreducible k-points. The sums over the Fermi surface are at 300 K, without spin–orbit coupling. The plasma frequency is Drude's, unscreened. All electrons are taken to have one mean free path λ, which isn't calculated. Correlations that make electrons heavier are left out.", "The remaining notes are on the crystal's structure and ground state.", "r²SCAN puts the magnetic metals Cr, Fe and Co too low in energy beside many of their compounds, so one that has been made can seem unstable, most of all where that element is among its competing phases."], "structure": {"cell": {"a": 8.657, "c": 2.696}, "sites": [["Co", "2c", 0, 0.5, 0.5], ["Co", "8j", 0.0693, 0.2189, 0.5], ["Zn", "4g", 0.177, 0.677, 0], ["Ga", "2a", 0, 0, 0], ["B", "4g", 0.3759, 0.8759, 0]], "relaxed_in": "r²SCAN", "starting_structure": "a calculated one from the Alexandria database"}, "values": {"plasma_frequency_eV": 3.55, "rms_fermi_velocity_1e5_m_per_s": 3.48, "resistivity_times_mean_free_path_1e-16_ohm_m2": 14.6, "lowest_plasma_frequency_eV": 2.73, "highest_plasma_frequency_eV": 4.8, "resistivity_times_mean_free_path_along_best_axis_1e-16_ohm_m2": 8.04, "resistivity_times_mean_free_path_along_worst_axis_1e-16_ohm_m2": 24.7}, "ground_state": {"method": "r²SCAN", "program": "dft", "energy_above_hull_meV_per_atom": 68, "magnetic_order": "none"}, "notes_on_the_results": {"notes": ["The plasma frequency is 2.73 eV in the ab plane and 4.80 along c, with a root mean square of 3.55. On their own k-mesh, these sums have 0.40 states per eV and atom at the Fermi level.", "The resistivity times λ is 24.7 × 10⁻¹⁶ Ω m² in the ab plane and 8.04 along c, with a harmonic mean of 14.6."]}, "run_times": {"this_property": ["r²SCAN single point with band energies, 7 runs (20 atoms, 256 k-points): from 11 s (bands at 54 k-points) to 94 s (bands at 320 k-points) on 16 vCPUs, summing to 5.4 min.", "BoltzTraP2, band interpolation and Boltzmann transport, 4 runs (20 atoms, 15 bands): from 5 s (54 irreducible k-points) to 10 s (693 irreducible k-points) on 4 vCPUs (AMD EPYC), summing to 26 s.", "Together these used 89 vCPU-minutes."]}}